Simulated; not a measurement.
{"material": "amorphous Zn₄₀Al₃₁Ga₂₉ oxide", "nominal_atomic_percent": {"Al": 13.48, "Ga": 12.61, "O": 56.52, "Zn": 17.39}, "how_its_cells_were_made": "The learned potential PET-MAD-S 1.6 cooled 6 melts of about 100 atoms (starting temperature 3200 to 3500 K) at 69 to 76 K/ps, with its pressure corrected to DFT's, to 45% of their starting temperature, and then to 300 K in a few ps. VASP, in r²SCAN+rVV10 without spin, then relaxed each glass's atoms and volume at 0 K. Springs kept the hot anions from pairing. So fast a quench leaves more disorder than a real glass has, and the composition may really crystallise or unmix.", "cell": "Number 5 of 6. One cell's values scatter about the glass's.", "atoms_in_the_cell": {"Al": 13, "Ga": 13, "O": 57, "Zn": 18}, "structure": {"method": "A learned potential's quench, last relaxed in r²SCAN+rVV10 by our DFT code.", "cubic_cell_side_angstrom": 10.674, "positions_angstrom": {"Al": [[2.76, 6.52, 5.89], [8.2, 5.9, 10.34], [1.3, 8.33, 3.76], [6.26, 3.55, 10.08], [1.13, 8.9, 0.43], [6.27, 0.22, 9.76], [1.38, 8.97, 6.71], [9.51, 0.39, 10.07], [9.23, 3.51, 8.79], [0.4, 5.72, 10.17], [5.62, 7.59, 10.62], [4.78, 2.59, 5.37], [4.26, 2.2, 8.66]], "Ga": [[3.78, 9.8, 1.07], [10.15, 1.49, 4.63], [9.01, 9.19, 3.24], [4.93, 3.55, 2.36], [6.46, 9.84, 2.0], [5.22, 0.06, 6.8], [7.75, 1.93, 1.38], [8.08, 3.87, 5.65], [6.61, 8.42, 5.38], [4.24, 0.6, 3.52], [9.63, 4.31, 2.08], [1.94, 3.54, 3.4], [7.65, 8.76, 8.54]], "O": [[7.35, 0.67, 2.59], [2.65, 9.45, 10.38], [8.62, 2.53, 4.47], [2.6, 7.82, 7.08], [1.11, 1.85, 3.61], [0.48, 4.65, 3.12], [3.83, 0.89, 5.32], [1.3, 10.38, 7.7], [1.55, 5.36, 6.36], [5.17, 5.28, 2.78], [1.48, 9.56, 5.04], [2.98, 0.34, 2.22], [5.36, 0.05, 0.69], [8.41, 3.08, 7.3], [2.67, 7.23, 4.24], [4.62, 7.03, 9.29], [5.09, 9.01, 6.25], [7.77, 8.54, 2.04], [6.1, 7.21, 4.14], [6.15, 4.01, 5.69], [10.58, 7.97, 6.88], [7.86, 0.71, 10.61], [4.04, 2.95, 7.06], [2.72, 2.06, 9.5], [7.68, 8.07, 6.83], [10.04, 0.02, 3.35], [0.84, 2.17, 6.14], [9.08, 5.38, 5.77], [1.94, 4.98, 10.45], [4.29, 0.39, 8.32], [6.38, 8.99, 9.87], [7.85, 9.61, 4.68], [6.19, 1.39, 5.95], [5.9, 1.99, 9.35], [6.29, 3.15, 1.11], [9.26, 9.78, 8.87], [8.53, 7.17, 9.21], [9.7, 5.52, 0.59], [4.8, 4.22, 9.29], [9.39, 2.68, 1.37], [0.69, 7.47, 10.16], [5.22, 2.21, 3.6], [4.42, 6.08, 6.34], [3.11, 3.35, 1.94], [3.28, 3.67, 4.7], [6.7, 6.31, 0.48], [5.18, 9.71, 3.38], [6.85, 10.55, 8.02], [9.46, 0.48, 6.18], [4.65, 8.12, 1.34], [10.36, 4.89, 8.74], [1.53, 8.75, 2.1], [8.36, 5.22, 3.04], [7.83, 4.24, 9.69], [9.94, 1.91, 9.2], [0.13, 10.4, 0.42], [10.24, 7.87, 3.87]], "Zn": [[10.46, 5.86, 6.98], [5.11, 4.63, 7.37], [9.21, 9.21, 6.16], [2.41, 3.17, 0.23], [2.49, 0.14, 9.09], [4.36, 7.75, 3.28], [7.32, 0.99, 4.43], [6.94, 6.37, 2.46], [0.93, 0.38, 2.22], [2.15, 3.56, 6.36], [1.93, 0.77, 5.32], [7.88, 1.25, 7.17], [5.34, 5.47, 4.67], [0.04, 1.16, 7.58], [3.48, 5.67, 9.77], [9.79, 6.02, 4.12], [4.46, 7.83, 7.61], [10.2, 8.11, 8.79]]}}, "density": {"method": "The volume that VASP's r²SCAN+rVV10 gave after the learned potential's quench.", "known_error": "It was 4% from the measured density (root mean square) in 45 oxide glasses and dense films.", "g_per_cm3": 4.57}, "thermal_conductivity": {"method": "Calculated by the harmonic theory of Allen and Feldman, in r²SCAN+rVV10 without spin, by our plane-wave PAW DFT code. That relaxed the cell's atoms again at its volume, to 0.003 eV/Å, and found its force constants by perturbation theory, at 500 eV and Γ. They were interpolated to 4×4×4 wavevectors, with the long-ranged forces of the Born charges. A mode's diffusivity sums its couplings to the others by the heat flux, and we gave that sum's delta function a Gaussian's standard deviation of 1.2 meV, which is four spacings of the lower half of the modes. The modes have Bose–Einstein statistics, and the structure is frozen at every temperature. Anharmonicity, the long free paths of sound waves, any electrons' heat and a film's interfaces are left out.", "known_error": "It usually reads low, and it failed its check on films. For about 55 bulk oxide glasses at room temperature, it gave a median 0.8 of the measured value, and 0.65 to 1.1 for eight in ten. About a quarter of those were measured as diffusivities, which we multiplied by our own heat capacities. For 19 oxide and nitride films the median was 0.8 too, but that range was 0.5 to 1.6, and it predicted the changes between one laboratory's films no better than assuming none. In–Zn and In–Ga–Zn oxides read 0.45 to 0.75, and no oxide of Hf or Zr could be checked. Other temperatures are nearly unchecked, and the cold values can be much lower still, as Si₃N₄'s was at 100 K.", "at_300_k_w_per_m_k": 0.769, "along_x_y_and_z_at_300_k_w_per_m_k": [0.785, 0.8, 0.723], "by_temperature_w_per_m_k": {"100 K": 0.411, "150 K": 0.552, "200 K": 0.65, "250 K": 0.719, "300 K": 0.769, "400 K": 0.833, "500 K": 0.869, "600 K": 0.891}}, "dielectric_response": {"method": "Perturbation theory in r²SCAN+rVV10 by our DFT code, on a shifted 2×2×2 mesh, with the ions' part from the harmonic modes at Γ. One soft mode can dominate that part in a cell.", "known_error": "These weren't themselves checked against measurements. In 356 oxide cells both constants were a median 2% above those of a method in VASP, whose static constant erred by about 25% against measured oxides. That one was 1.6 to 1.8 times too high for five of nine films with much La or Zr, and only 0.4 to 0.6 of the four highest measured constants, those of Nb₂O₅, SrTa₂O₆, LaLuO₃ and a bismuth borate.", "electronic_dielectric_constant": 3.36, "static_dielectric_constant": 10.7, "mean_born_charges_e": {"Al": 2.74, "Ga": 2.8, "O": -1.91, "Zn": 2.04}}, "run_times": ["r²SCAN+rVV10 relaxation, perturbation theory with a field and Allen–Feldman sums in our DFT code (101 atoms): 506 s on 16 vCPUs (AMD EPYC)."]}